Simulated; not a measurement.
{"formula": "AgInGeTe4", "space_group": "I-4", "property": "point defect", "of": {"defect": "In vacancy"}, "method": {"name": "r²SCAN+rVV10 supercell at one k-point, searched from several starting structures in PBEsol, corrected for its size, and set against HSE06's band edges", "program": "VASP 6.6.1, with our DFT code for the band edges and the permittivity, and pydefect 0.10.1 for the correction"}, "notes": ["Charges from +1 to −3 were calculated, in a supercell of 56 atoms whose images lie 12.3 Å apart. There, at one mean-value k-point, away from Γ, VASP relaxed 22 defect structures with PBEsol, and then, with r²SCAN+rVV10, the best at each charge that the defect held. A relaxation stops, often at its first step in the second functional, once it is predicted to gain under 4 meV more in the first or 8 meV in the second, and that gain is counted. One that runs out of steps may have up to 50 meV left. The size correction (after Kumagai and Oba) uses a static permittivity of 13.3 to 14.3 by axis.", "The remaining notes are on the crystal's structure and ground state.", "r²SCAN+rVV10 puts Cu's and Ag's filled d levels too high, so such a compound's gap is typically 0.6 to 1.1 eV too narrow, and can close.", "With spin–orbit coupling a gap in r²SCAN+rVV10 is usually too narrow, so it needn't be nearer the real one than the gap without."], "caution": "Some of these results are doubtful; see the notes after them.", "values": {"host_band_gap_eV": 1.35, "stable_charges": [0, -1, -2, -3], "further_charges_may_be_stable": true, "transition_levels": [{"charges": "0/-1", "above_valence_band_eV": 0.03, "below_conduction_band_eV": 1.32, "kind": "shallow acceptor"}, {"charges": "-1/-2", "above_valence_band_eV": 0.94, "below_conduction_band_eV": 0.41}, {"charges": "-2/-3", "above_valence_band_eV": 1.06, "below_conduction_band_eV": 0.29}], "formation_energy_with_fermi_level_at_valence_band_top_eV": {"0": 1.68, "-1": 1.71, "-2": 2.65, "-3": 3.71}, "formation_energy_with_fermi_level_in_mid_gap_eV": 1.04, "growth_for_these_energies": {"favours_the_defect": "most", "chemical_potentials_from_elements_at_0_K_eV": {"In": -1.27}, "in_equilibrium_with": ["elemental Te", "solid Ag₈GeTe₆ (structure by analogy)", "solid GeTe from Alexandria"]}, "opposite_growth": {"chemical_potentials_from_elements_at_0_K_eV": {"In": -1.0}, "in_equilibrium_with": ["solid AgInTe₂ from the Materials Project", "solid InGeTe₃ (structure by analogy)", "solid GeTe from Alexandria"], "adds_to_formation_energy_eV": 0.27}, "unpaired_electrons": {"-1": 0, "-2": 1, "-3": 0}, "capture_of_a_carrier": {"charge_before": -2, "captures": "hole", "zero_phonon_line_eV": 0.94, "relaxation_energy_eV": 0.39, "mean_phonon_energy_meV": 6, "huang_rhys_factor": 67.4, "classical_barrier_to_nonradiative_capture_eV": 0.19, "emission_peak_if_radiative_eV": 0.55, "emission_width_at_300_K_eV": 0.34}}, "structure": {"cell": {"a": 6.145, "c": 11.901}, "sites": [["Ag", "2a", 0, 0, 0], ["In", "2c", 0, 0.5, 0.25], ["Ge", "2b", 0, 0, 0.5], ["Te", "8g", 0.2054, 0.2677, 0.6329]], "relaxed_in": "r²SCAN+rVV10", "starting_structure": "a guess, made by putting other elements into another crystal's structure, and relaxing or resizing it with learned potentials"}, "ground_state": {"method": "r²SCAN+rVV10", "program": "our DFT code", "energy_above_hull_meV_per_atom": 0, "magnetic_order": "none"}, "notes_on_the_results": {"notes": ["Aligned by the mean electrostatic potential, HSE06's valence-band top lies 0.22 eV below r²SCAN+rVV10's, and its conduction-band bottom 0.20 eV above r²SCAN+rVV10's, whose gap is 0.93 eV with the supercell's settings. These values leave out spin–orbit coupling, which narrows the ground state's gap by 0.24 eV. Unless it is said below, a deep level stays put while those edges move, so its depth changes by that edge's shift.", "The level (0/−1) is shallow: no deeper state of its hole was found by a search that began in PBEsol, and a hydrogen-like model with a calculated band mass of 0.42 free-electron masses binds it by roughly 0.031 eV. No positive state was found to be stable in the gap (though the crossing (+1/−1) lies only 0.06 eV inside the valence band).", "At a charge of −3, its 4 nearest Te (at first 2.82 Å away) move about 0.4 Å inwards. At a charge of −2, with one unpaired electron and 74% of the atoms' spin on two Te, its 4 nearest Te (at first 2.82 Å away) move by 0.2 to 0.8 Å inwards. At a charge of −1, one Te atom nearby moves 1.1 Å towards the site, and then has 1 Ag at 2.79 Å, 1 Ge at 2.82 Å and 1 Te at 2.87 Å, while one other Te atom moves 1.0 Å towards the site.", "At a charge of +1 it or the atoms near it can rearrange, but the best such structure that was found misses being stable by 0.15 eV where it comes nearest: one Te atom nearby moves 2.6 Å, into the empty site, and then has 3 Te at 2.91 Å.", "At a charge of −2 the defect can capture a hole from the valence-band top, which frees 0.94 eV. The atoms then move, by 7.9 amu^½ Å in mass-weighted distance, and give 0.39 eV to phonons, so the emission peaks at 0.55 eV. Of that relaxation, 0.06 eV is the correction for the cell's size, mostly for the ions' polarisation beyond it. The motion and its forces are only those within the cell. By the forces that set off that motion, the phonons' mean energy is 6 meV, and so the Huang–Rhys factor is 67. That makes the band 0.11 eV wide at half its height in the cold, and 0.34 eV at 300 K. The two states' parabolas cross 0.19 eV up, which is the classical barrier to capture without light. Any error in HSE06's gap passes into these energies. Stiff modes rule the phonons' mean energy, so the Huang–Rhys factor is a lower bound. In our tests in GaN, this method's emission peaks were 0.15 to 0.9 eV too low.", "At a charge of −1 or above, the vacancy's holes can bond the anions around it in many ways. So further starting structures brought those anions together, or moved one towards the empty site. The most promising new structures, if any, were also relaxed in r²SCAN+rVV10, and count where it finds them clearly lower. A still lower one isn't ruled out. That near the conduction-band bottom, and at so high a charge, (−2/−3) may not lie in the gap at all, given the error of the correction for the cell's size. Not every starting structure settled in the search for a distortion that traps a hole at a charge of −3, so a lower state at a charge of −2 may have been missed.", "With the Fermi level at the valence-band top, Ge on In's site and a distant vacancy of Ge together cost 0.9 eV less, so there this vacancy may turn into such a pair. With the Fermi level at the conduction-band bottom, Ag on In's site and a distant vacancy of Ag together cost 0.8 eV less, so there this vacancy may turn into such a pair.", "These numbers aren't settled, and are only for information. With the Fermi level at the valence-band top, the formation energy came out at 1.83 eV at a charge of +1.", "With the Fermi level less than 0.11 eV below the conduction-band bottom its energy is below zero, so it would form until it had pushed the Fermi level back.", "The size correction reaches 1.6 eV, so the energy at a charge of −3 is less sure. The charge −2 is stable by only 0.06 eV, which is within this method's error, so it may not be stable at all. Only the nearest neighbours are listed, so longer bonds may be left out."], "on_the_method": {"known_error": "This sort of defect wasn't checked systematically, but donors' levels deeper than 0.1 eV were 0.4 eV from measured ones on average, and anion vacancies' 0.6 eV; formation energies were 0.5 eV off for Schottky and Frenkel pairs, nearly all in halides, and a like calculation of neutral oxygen vacancies was 0.8 eV off."}}, "run_times": {"this_property": ["Our DFT code, r²SCAN single point, 2 runs (7 atoms): 10 s (4×4×4 k-mesh) and 28 s (200 k-points) on 4 vCPUs (AMD EPYC).", "Our DFT code, r²SCAN single point with band energies, 2 runs (7 atoms, 5×5×5 k-mesh): 14 s (bands at 6 k-points) and 27 s (bands at 87 k-points) on 4 vCPUs (AMD EPYC).", "Our DFT code, HSE06 single point with band energies (7 atoms, 75 k-points, bands at 2 k-points): 72 s on 16 vCPUs (AMD EPYC).", "Our DFT code, HSE06 single point (7 atoms, 75 k-points): 80 s on 16 vCPUs (AMD EPYC).", "Our DFT code, r²SCAN single point with band energies (7 atoms, 75 k-points, bands at 4 k-points): 8 s on 4 vCPUs (AMD EPYC).", "Our DFT code, r²SCAN DFPT Γ-point phonons, permittivity and Born charges with their ground state (7 atoms, 5×5×5 k-mesh, 7×7×7 k-mesh for the density and further k-points of its own for the field's response): 2.8 min on 16 vCPUs (AMD EPYC).", "pydefect, finite-size charge corrections, 26 runs: 2 to 3 s each on 4 vCPUs (Intel Xeon), summing to 54 s.", "Its runs, timed or not, include those on the perfect crystal, and any on an element, but not those behind its hull of competing phases."]}}